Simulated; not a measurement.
{"formula": "Rb2TlAs", "space_group": "P2_1/m", "property": "electric field gradients and quadrupole couplings", "method": {"name": "r²SCAN+rVV10", "program": "dft", "known_error": "In our tests on 74 crystals, 83 quadrupole couplings of various elements lay typically 10% from the measured ones, and within 25% four times in five, though small ones can be far off."}, "notes": ["The gradients are for atoms at rest. Vzz is the tensor's principal value of largest size. A coupling is the size of eQVzz/h, for the isotope's tabulated quadrupole moment Q (Stone, IAEA, INDC(NDS)-0833, 2021). A site's number counts its element's sites in the structure's order.", "Spin–orbit coupling is left out, which can move the gradients at and beside Tl. In our tests it moved some heavy elements' by next to nothing, and Bi's in Bi₂Se₃ by over half.", "We haven't compared a gradient at Tl with measurement, so the known error doesn't cover it.", "The remaining notes are on the crystal's structure and ground state.", "Without spin–orbit coupling, a narrow gap in r²SCAN+rVV10 of a compound of Sb, Te, Hg or Tl can be too wide as well as too narrow."], "values": {"sites": {"Rb1": {"Vzz_1e21_V_per_m2": -2.5, "asymmetry": 0.78, "isotope": "87Rb", "quadrupole_coupling_size_MHz": 8.07, "highest_NQR_line_MHz": 4.43}, "Rb2": {"Vzz_1e21_V_per_m2": -2.45, "asymmetry": 0.79, "isotope": "87Rb", "quadrupole_coupling_size_MHz": 7.91, "highest_NQR_line_MHz": 4.34}, "Tl": {"Vzz_1e21_V_per_m2": 68.5, "asymmetry": 0.28}, "As": {"Vzz_1e21_V_per_m2": 4.2, "asymmetry": 0.31, "Vzz_axis": "along b", "isotope": "75As", "quadrupole_coupling_size_MHz": 31.6, "highest_NQR_line_MHz": 16.1}}}, "structure": {"cell": {"a": 7.217, "b": 4.426, "c": 10.203, "beta": 108.54}, "sites": [["Rb", "2e", 0.2031, 0.25, 0.4183], ["Rb", "2e", 0.7427, 0.25, 0.9331], ["Tl", "2e", 0.6478, 0.25, 0.2761], ["As", "2e", 0.1522, 0.25, 0.7831]], "relaxed_in": "r²SCAN+rVV10", "starting_structure": "a calculated one from the Alexandria database"}, "ground_state": {"method": "r²SCAN+rVV10", "program": "dft", "energy_above_hull_meV_per_atom": 0, "magnetic_order": "none"}, "notes_on_the_results": {"notes": ["By Löwdin's projections, As's p orbital along the axis of Vzz holds 1.24 electrons, and the two across it 1.46 each on average. These counts move charge from anions to cations, so they compare only between sites with like neighbours, and to about 0.03 electron. In our tests such counts followed large changes of a gradient, but not always those of about 10%."]}, "run_times": {"this_property": ["r²SCAN+rVV10 single point with electric field gradients (8 atoms, 120 k-points): 28 s on 4 vCPUs (Intel Xeon).", "r²SCAN+rVV10 single point (8 atoms, 120 k-points): 36 s on 4 vCPUs (Intel Xeon).", "Together these used 4.3 vCPU-minutes."]}}